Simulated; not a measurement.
{"formula": "Au4Al3", "space_group": "I4/mmm", "property": "relaxed structure and formation energy", "method": {"name": "r²SCAN", "program": "our DFT code", "known_error": "On alloys and other crystals with few anions or none in our tests, it missed measured formation enthalpies by 0.05 eV per atom and volumes by 1.5% on average. Its competing phases and elements may have used any of our builds. Put on one zero, their energies agreed within 0.13 meV per atom in nine of ten, but about one magnetic run in fifty ended in another state."}, "notes": ["A learned potential took the relaxation's first steps, and DFT finished it. No distortion of lower symmetry was looked for, except any that an order of spins or orbitals brings, so the crystal may be unstable against one.", "The values with spin–orbit coupling rest on a further run, with no atom moved. All the others leave it out. In our tests on six compounds, our DFT code and VASP differed by 0.01 eV per atom on average in the coupling's effect on the formation energy.", "The hull is built from a list of measured and predicted phases of these elements, in the same method. Most of those were relaxed by a learned potential and then loosely by DFT, which in a few left the potential's cell as it was.", "In our tests the cohesive energies of 22 transition metals missed by 0.4 eV per atom on average, and a compound carries its elements' errors in proportion.", "The states at the Fermi level are averaged over about 0.1 eV.", "A label such as Au1 counts that element's sites, in the structure's order.", "The formation energy is relative to fcc Au and fcc Al.", "Our list of phases has no other structure of this formula, so none was compared."], "structure": {"cell": {"a": 3.476, "c": 19.121}, "sites": [["Au", "4e", 0, 0, 0.1572], ["Au", "4e", 0, 0, 0.4289], ["Al", "2a", 0, 0, 0], ["Al", "4e", 0, 0, 0.2924]], "relaxed_in": "r²SCAN", "before_relaxation": {"source": "a calculated one from the Alexandria database", "space_group": "I4/mmm", "cell": {"a": 3.509, "c": 19.291}, "sites": [["Au", "4e", 0, 0, 0.1572], ["Au", "4e", 0, 0, 0.4291], ["Al", "2a", 0, 0, 0], ["Al", "4e", 0, 0, 0.2924]]}}, "values": {"formation_energy_eV_per_atom": -0.356, "energy_above_hull_meV_per_atom": 21, "cohesive_energy_eV_per_atom": 3.85, "band_gap_eV": 0.0, "states_at_fermi_level_per_eV_per_atom": 0.14, "unenhanced_sommerfeld_coefficient_mJ_per_K2_per_mol_of_atoms": 0.34, "density_g_per_cm3": 12.49, "volume_Å3_per_atom": 16.5, "magnetic_order": "none", "formation_energy_with_spin_orbit_eV_per_atom": -0.381, "band_gap_with_spin_orbit_eV": 0.0, "states_at_fermi_level_with_spin_orbit_per_eV_per_atom": 0.15, "dimensions_of_bonding": 3, "is_polar": false, "nearest_neighbours_Å": {"Au–Al": 2.59}, "neighbours": {"Au1": "6 Al (1 at 2.59, 4 at 2.64 and 1 at 3.01 Å) and 4 Au at 2.96 Å", "Au2": "5 Al (1 at 2.61 and 4 at 2.81 Å) and 5 Au (1 at 2.72 and 4 at 2.96 Å)", "Al1": "10 Au (8 at 2.81 and 2 at 3.01 Å)", "Al2": "6 Au (1 at 2.59, 1 at 2.61 and 4 at 2.64 Å) and 4 Al at 2.95 Å"}, "lowest_mixture_of_other_formulas": [{"formula": "Au7Al4", "space_group": "P2_1/m", "share_of_atoms": 0.786, "formation_energy_eV_per_atom": -0.349, "structure_is_from": "our own calculations"}, {"formula": "AuAl2", "space_group": "Fm-3m", "share_of_atoms": 0.214, "formation_energy_eV_per_atom": -0.483, "structure_is_from": "the Materials Project"}], "energy_above_that_mixture_meV_per_atom": 21}, "notes_on_the_results": {"notes": ["The relaxed crystal is itself among the listed phases, one from Alexandria.", "No lower state came from starting with parallel spins."]}, "run_times": {"relaxation_and_ground_state": ["The learned potential PET-MAD, first guess at the structure, which DFT may not use (7 atoms): 9 s on 4 vCPUs (Intel Xeon).", "Our DFT code, r²SCAN single point, 5 runs (7 atoms): from 4 s (288 k-points, light settings) to 12 s (800 k-points) on 4 vCPUs, summing to 42 s.", "Our DFT code, r²SCAN relaxation (7 atoms, 324 k-points, 5 steps): 11 s on 4 vCPUs (Intel Xeon Platinum 8488C).", "Our DFT code, r²SCAN single point with band energies (7 atoms, 400 k-points, bands at 198 k-points): 22 s on 4 vCPUs (Intel Xeon Platinum 8488C).", "Our DFT code, r²SCAN single point with density of states (7 atoms, 144 k-points, 1,152-point k-mesh for the density of states): 7 s on 4 vCPUs (Intel Xeon 6975P-C).", "Our DFT code, r²SCAN+SOC single point with density of states (7 atoms, 144 k-points, 1,152-point k-mesh for the density of states): 13 s on 4 vCPUs (AMD EPYC 9R45).", "Together these used 6.9 vCPU-minutes."]}}